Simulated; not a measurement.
{"formula": "NbIr3", "space_group": "Pm-3m", "property": "vacancy", "of": {"defect": "Nb vacancy", "charge": 0}, "method": {"name": "r²SCAN supercell, relaxed in a fixed cell", "program": "dft", "known_error": "In 25 pure metals the vacancy's energy was 0.3 eV from the measured one on average and up to 1.1 eV off; no alloy or metallic compound was checked, and of magnetic compounds only two oxides, whose O vacancies were 0.3 and 0.9 eV too high."}, "notes": ["It is in a supercell of 48 atoms that repeats every 9.6 Å.", "In the compound the chemical potential of Nb is at most its element's, and wherever it is lower, the vacancy costs less by as much.", "The values leave out spin–orbit coupling.", "The remaining notes are on the crystal's structure and ground state.", "A real form can lie above another if it is made at high pressure or temperature. DFT can also misrank two forms, as r²SCAN puts rutile above anatase, and hcp Co above bcc."], "caution": "Some of these results are doubtful; see the notes after them.", "structure": {"cell": {"a": 3.899}, "sites": [["Nb", "1a", 0, 0, 0], ["Ir", "3c", 0, 0.5, 0.5]], "relaxed_in": "r²SCAN", "starting_structure": "a measured one from the Crystallography Open Database"}, "values": {"formation_energy_with_its_atom_put_in_its_element_eV": 4.61, "the_same_with_no_atom_moved_eV": 4.69, "element_as": "bcc Nb (space group Im-3m)", "change_of_net_moment_muB": 0.0}, "ground_state": {"method": "r²SCAN", "program": "dft", "energy_above_hull_meV_per_atom": 9, "magnetic_order": "none"}, "notes_on_the_results": {"notes": ["Relaxing moves the nearest atoms: 12 Ir by 0.01 Å inwards on average.", "The defect shifts the Fermi level of so small a cell, so the energy can lie 0.5 eV above a lone defect's.", "A learned potential (PET-OMat) gave DFT its first guess, and found no other low minimum by pushing the atoms around this vacancy.", "The remaining notes are on the crystal's structure and ground state.", "The crystal lies 9 meV per atom above another structure of this formula, one built by analogy with a form of NbRh₃, in space group P6_3/mmc."]}, "run_times": {"this_property": ["The learned potential PET-OMat, relaxations of a supercell with a vacancy (47 atoms, 1 defect position): 18 s on 16 vCPUs (AMD EPYC).", "r²SCAN relaxation in a fixed cell, 2 runs (3×3×3 k-mesh, 4 steps): 27 s (48 atoms) and 28 s (47 atoms) on 16 vCPUs (AMD EPYC).", "r²SCAN single point, 4 runs (47 atoms): from 23 s (3×3×3 k-mesh) to 2.2 min (6×6×6 k-mesh) on 16 vCPUs (AMD EPYC), summing to 3.8 min.", "r²SCAN single point, 2 runs (4 atoms): 8 s (324 k-points) and 26 s (2,592 k-points) on 4 vCPUs (AMD EPYC).", "Together these used 82 vCPU-minutes.", "Its runs, timed or not, include those on the perfect crystal, but not any shared ones behind its element's energy."]}}